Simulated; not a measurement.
{"formula": "Ca3NTe", "space_group": "Pm-3m", "property": "optical response and colour of a metal", "method": {"name": "r²SCAN", "program": "dft", "known_error": "In our tests on 21 metals, its reflectance near 633 nm missed the measured one by 4 percentage points in the median, but by 19 to 28 in copper, TiN and AuAl₂, and in an earlier test by 38 in VN."}, "notes": ["The spectrum is that of independent particles, without local fields or spin–orbit coupling. The free electrons' damping isn't calculated, but taken as 0.1 eV. The transitions between bands are smeared by 0.1 eV, and their lifetimes, which would smooth peaks and dips, are left out.", "A reflectance is a flat surface's at normal incidence, and the colour is that of its mirror reflection in daylight. They and ε are means over polarisations. The film is free-standing and has that mean ε, and the sunlight is AM1.5G. The sphere is far smaller than the wavelength, and a value for a range is a mean over photon energy. The dip is the lowest clear local minimum from 390 to 750 nm, and its place is only rough.", "These are the figures of the magnetic order that is given, and can change much with that order. The plasma energy and colour can be far off if the moments are false.", "The lowest plasmon is taken as the first energy at which ε₁ rises through zero with an ε₂ under 2, or under 5 if that zero is sharp. The strongest peak of energy loss can lie far higher. Over 8 eV ε₁ often grazes zero, so the plasmon can be many eV wide, and another zero could have counted. Its energy hasn't been tested against measurement."], "caution": "The crystal's structure or ground state is in some doubt; see the notes after the results.", "values": {"unscreened_plasma_energy_of_free_electrons_eV": 3.61, "lowest_plasmon_eV": 10.47, "interband_onset_eV": null, "reflectance_percent": {"450 nm": 20, "550 nm": 9, "633 nm": 8, "650 nm": 12}, "permittivity_at_633_nm": {"ε1": 1.1, "ε2": 1.6}, "dip_in_reflectance": {"wavelength_nm": 600, "reflectance_percent": 6}, "interband_ε2": {"0.5 eV": 21, "0.75 eV": 14, "1 eV": 3.5, "1.25 eV": 1.8, "1.5 eV": 2.0, "2 eV": 1.2, "3 eV": 3.3, "5 eV": 9.0}, "colour_CIELAB": {"L*": 38, "a*": 2, "b*": -23, "C*": 23}, "sunlight_absorbed_by_an_opaque_piece_percent": 62, "daylight_through_a_10_nm_film_percent": 87, "absorption_of_a_small_sphere_in_water_um2_per_um3": {"400 to 700 nm": 9.5, "700 to 1350 nm": 27}, "mean_interband_ε2_from_800_to_2500_nm": 7.8}, "structure": {"cell": {"a": 4.847}, "sites": [["Ca", "3c", 0, 0.5, 0.5], ["N", "1b", 0.5, 0.5, 0.5], ["Te", "1a", 0, 0, 0]], "relaxed_in": "r²SCAN", "starting_structure": "a calculated one from the Alexandria database"}, "ground_state": {"method": "r²SCAN", "program": "dft", "energy_above_hull_meV_per_atom": 115, "magnetic_order": "ferromagnetic", "kind_of_order_is_decided_in_this_method": false}, "notes_on_the_results": {"notes": ["The mean ε₁ first rises through zero at 1.64 eV, but with an ε₂ of 2.7 that is too damped to count as a plasmon. With such a loss a zero counts only if its width is under a fifth of its energy, and this one's width is 1.34 eV. The lowest zero that is sharp, or has little loss, is the plasmon at 10.47 eV.", "Up to 8 eV, the mean ε₂ of the transitions between bands has local peaks of 23 at 0.6 eV, 2.4 at 1.7 eV, 9.4 at 5.2 eV and 8.8 at 5.9 eV. It is already over 1 at 0.3 eV, the lowest energy that is looked at, so no onset is given. But it falls under 1 higher up. Counting only energies below 5 eV, it stays there longest from 2.11 eV, and that stretch ends at 2.43 eV. A clear window, in which it stays under 1 just above the plasmon, is looked for only where the plasmon lies under 5 eV.", "Between 0.5 and 5 eV, a small sphere of it in water absorbs with its most prominent peak at 1.34 eV, where its cross-section for each volume is 65 μm² per μm³ and ε is −3.3 + 2.2i. The sphere's plasmon needs ε₁ near −3.5 and a small ε₂.", "The remaining notes are on the crystal's structure and ground state.", "The magnetic order is undecided, since the lowest states are too close to rank with confidence. DFT often gives a metal weak moments that the real one lacks, so this one's may not be real."]}, "run_times": {"this_property": ["r²SCAN single point with independent-particle optics (5 atoms, 864 k-points, 76 bands, k·p interpolation between the k-points, spin-polarised): 35 s on 4 vCPUs (AMD EPYC)."]}}